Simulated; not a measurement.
{"material": "amorphous In₈₀W₂₀ oxide", "nominal_atomic_percent": {"In": 28.57, "O": 64.29, "W": 7.14}, "how_its_cells_were_made": "The learned potential PET-MAD-S 1.6 cooled 6 melts of about 98 atoms (starting temperature 3100 to 3600 K) at 69 to 210 K/ps, with its pressure corrected to DFT's, to 45% of their starting temperature, and then to 300 K in a few ps. VASP, in r²SCAN+rVV10 without spin, then relaxed each glass's atoms and volume at 0 K. Springs kept the hot anions from pairing. So fast a quench leaves more disorder than a real glass has, and the composition may really crystallise or unmix.", "cell": "Number 2 of 6. One cell's values scatter about the glass's.", "atoms_in_the_cell": {"In": 28, "O": 63, "W": 7}, "structure": {"method": "A learned potential's quench, last relaxed in r²SCAN+rVV10 by our DFT code.", "cubic_cell_side_angstrom": 11.036, "positions_angstrom": {"In": [[10.81, 8.21, 4.29], [4.63, 10.45, 8.13], [5.39, 4.89, 3.78], [10.3, 5.99, 6.65], [4.72, 5.36, 0.57], [7.32, 4.11, 7.02], [2.27, 7.48, 2.29], [2.8, 10.24, 4.97], [7.05, 1.25, 8.37], [0.59, 4.74, 3.4], [9.81, 8.24, 1.0], [5.67, 1.37, 5.26], [9.47, 3.5, 9.19], [6.56, 9.41, 0.13], [0.54, 1.08, 2.89], [3.2, 2.81, 2.9], [9.2, 0.61, 0.0], [3.71, 7.77, 9.97], [4.06, 10.7, 2.35], [5.54, 8.57, 3.85], [9.98, 8.66, 8.83], [8.77, 3.02, 4.49], [7.57, 9.03, 6.38], [5.54, 1.81, 0.07], [7.49, 6.54, 9.41], [1.68, 8.9, 7.49], [8.33, 6.21, 3.99], [4.4, 3.22, 8.48]], "O": [[8.43, 5.06, 10.73], [4.26, 1.55, 1.61], [0.79, 8.69, 1.37], [9.68, 1.52, 3.46], [6.39, 10.82, 7.01], [1.17, 3.03, 2.41], [7.13, 2.38, 1.34], [4.83, 10.72, 4.48], [7.29, 4.48, 4.87], [10.05, 4.81, 4.86], [10.5, 6.98, 10.31], [1.49, 0.54, 9.73], [3.43, 8.83, 3.44], [2.42, 0.67, 3.53], [10.23, 9.81, 10.49], [8.41, 10.57, 1.81], [8.06, 8.32, 8.26], [3.75, 7.22, 0.93], [3.61, 7.79, 7.73], [2.36, 6.06, 9.83], [9.16, 7.49, 5.55], [5.8, 2.63, 6.93], [1.18, 6.65, 3.88], [0.18, 7.49, 7.7], [3.79, 4.8, 2.41], [9.3, 2.68, 0.1], [7.4, 1.22, 4.07], [2.96, 10.5, 7.03], [1.21, 9.06, 5.46], [7.59, 9.48, 4.25], [10.31, 10.19, 3.66], [6.57, 4.88, 1.57], [9.07, 4.26, 2.55], [10.93, 10.38, 7.69], [1.72, 3.53, 4.96], [1.75, 8.9, 9.66], [2.72, 2.52, 7.42], [4.23, 6.09, 5.22], [5.51, 6.51, 10.0], [5.67, 8.18, 6.01], [0.28, 4.2, 9.99], [7.37, 3.2, 9.0], [1.0, 5.66, 1.31], [8.67, 2.37, 6.48], [6.46, 6.07, 7.32], [9.0, 10.85, 5.93], [4.08, 5.11, 7.68], [4.63, 3.61, 10.49], [0.89, 4.73, 7.19], [9.59, 7.32, 2.8], [8.01, 7.99, 10.99], [7.14, 0.32, 10.46], [5.74, 9.58, 1.97], [2.81, 10.31, 0.72], [0.13, 0.4, 0.99], [4.99, 9.37, 9.8], [8.91, 5.24, 8.01], [6.39, 6.73, 3.5], [9.13, 0.89, 8.71], [10.85, 2.49, 7.88], [0.36, 1.43, 5.86], [4.95, 1.25, 9.13], [4.75, 2.95, 4.27]], "W": [[1.27, 10.33, 10.89], [10.06, 0.8, 7.05], [0.79, 5.77, 10.58], [8.06, 3.91, 1.09], [8.58, 10.87, 3.57], [4.73, 6.57, 6.84], [1.25, 3.08, 6.64]]}}, "density": {"method": "The volume that VASP's r²SCAN+rVV10 gave after the learned potential's quench.", "known_error": "It was 4% from the measured density (root mean square) in 45 oxide glasses and dense films.", "g_per_cm3": 6.81}, "thermal_conductivity": {"method": "Calculated by the harmonic theory of Allen and Feldman, in r²SCAN+rVV10 without spin, by our plane-wave PAW DFT code. That relaxed the cell's atoms again at its volume, to 0.003 eV/Å, and found its force constants by perturbation theory, at 500 eV and Γ. They were interpolated to 4×4×4 wavevectors, with the long-ranged forces of the Born charges. A mode's diffusivity sums its couplings to the others by the heat flux, and we gave that sum's delta function a Gaussian's standard deviation of 1 meV, which is four spacings of the lower half of the modes. The modes have Bose–Einstein statistics, and the structure is frozen at every temperature. Anharmonicity, the long free paths of sound waves, any electrons' heat and a film's interfaces are left out.", "known_error": "It usually reads low, and it failed its check on films. For about 55 bulk oxide glasses at room temperature, it gave a median 0.8 of the measured value, and 0.65 to 1.1 for eight in ten. About a quarter of those were measured as diffusivities, which we multiplied by our own heat capacities. For 19 oxide and nitride films the median was 0.8 too, but that range was 0.5 to 1.6, and it predicted the changes between one laboratory's films no better than assuming none. In–Zn and In–Ga–Zn oxides read 0.45 to 0.75, and no oxide of Hf or Zr could be checked. Other temperatures are nearly unchecked, and the cold values can be much lower still, as Si₃N₄'s was at 100 K.", "at_300_k_w_per_m_k": 0.634, "along_x_y_and_z_at_300_k_w_per_m_k": [0.63, 0.645, 0.628], "by_temperature_w_per_m_k": {"100 K": 0.379, "150 K": 0.483, "200 K": 0.553, "250 K": 0.601, "300 K": 0.634, "400 K": 0.676, "500 K": 0.698, "600 K": 0.712}}, "dielectric_response": {"method": "Perturbation theory in r²SCAN+rVV10 by our DFT code, on a shifted 2×2×2 mesh, with the ions' part from the harmonic modes at Γ. One soft mode can dominate that part in a cell.", "known_error": "These weren't themselves checked against measurements. In 356 oxide cells both constants were a median 2% above those of a method in VASP, whose static constant erred by about 25% against measured oxides. That one was 1.6 to 1.8 times too high for five of nine films with much La or Zr, and only 0.4 to 0.6 of the four highest measured constants, those of Nb₂O₅, SrTa₂O₆, LaLuO₃ and a bismuth borate.", "electronic_dielectric_constant": 4.24, "static_dielectric_constant": 14.7, "mean_born_charges_e": {"In": 3.37, "O": -2.1, "W": 5.42}}, "notes_on_the_results": {"remarks": ["1 of the 6 melts showed Bragg peaks at first, and ended amorphous only when cooled again, faster."]}, "run_times": ["r²SCAN+rVV10 relaxation, perturbation theory with a field and Allen–Feldman sums in our DFT code (98 atoms): 554 s on 16 vCPUs (AMD EPYC)."]}